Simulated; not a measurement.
{"formula": "C2H5CdN3O5S", "space_group": "P-1", "property": "relaxed structure and formation energy", "method": {"name": "r²SCAN+rVV10", "program": "dft", "known_error": "On molecular and organic crystals with hydrogen in our tests, none with a Hubbard U, it put 14 formation energies 0.1 eV per atom below their measured enthalpies, and made volumes 5% too small, on average. Its competing phases and elements may have used any of our builds. Put on one zero, their energies agreed within 0.13 meV per atom in nine of ten, but about one magnetic run in fifty ended in another state."}, "notes": ["The hull is built from a list of measured and predicted phases of these elements, in the same method. Most of those were relaxed by a learned potential and then loosely by DFT, which in a few left the potential's cell as it was.", "The formation energy leaves out zero-point energy, which matters with so much hydrogen, and in our tests those of compounds rich in N–H bonds lay 0.06 to 0.19 eV per atom below their measured enthalpies.", "An organic compound can lie far above the hull and still keep, since its bonds change only over high barriers.", "The groups are judged by their atoms' distances, and leave out bonds to metals.", "A label such as Cd1 counts that element's sites, in the structure's order.", "The formation energy is relative to hcp Cd, graphite, O₂ molecules, N₂ molecules, H₂ molecules and orthorhombic S₈.", "Our list of phases has no other structure of this formula, so none was compared.", "The gap in r²SCAN+rVV10 is typically 20 to 30% too narrow, by our tests."], "structure": {"cell": {"a": 5.517, "b": 7.774, "c": 9.347, "alpha": 77.82, "beta": 72.68, "gamma": 86.57}, "sites": [["Cd", "1a", 0, 0, 0], ["Cd", "1h", 0.5, 0.5, 0.5], ["C", "2i", 0.0034, 0.5663, 0.7706], ["C", "2i", 0.2958, 0.7301, 0.773], ["O", "2i", 0.2233, 0.2657, 0.5339], ["O", "2i", 0.2565, 0.9476, 0.1593], ["O", "2i", 0.2935, 0.6954, 0.3517], ["O", "2i", 0.3324, 0.137, 0.8034], ["O", "2i", 0.4615, 0.6811, 0.0841], ["N", "2i", 0.0889, 0.3419, 0.1208], ["N", "2i", 0.0951, 0.7629, 0.8824], ["N", "2i", 0.2468, 0.6084, 0.7011], ["H", "2i", 0.0379, 0.2763, 0.5642], ["H", "2i", 0.1065, 0.5262, 0.2558], ["H", "2i", 0.2704, 0.3395, 0.044], ["H", "2i", 0.2574, 0.1924, 0.6247], ["H", "2i", 0.4762, 0.7953, 0.7444], ["S", "2i", 0.4203, 0.7976, 0.1941]], "relaxed_in": "r²SCAN+rVV10", "before_relaxation": {"source": "a measured one from the Crystallography Open Database", "space_group": "P-1", "cell": {"a": 5.514, "b": 8.002, "c": 9.247, "alpha": 78.49, "beta": 72.87, "gamma": 87.2}, "sites": [["Cd", "1a", 0, 0, 0], ["Cd", "1h", 0.5, 0.5, 0.5], ["C", "2i", 0.0089, 0.5677, 0.7759], ["C", "2i", 0.29, 0.7408, 0.7627], ["O", "2i", 0.2174, 0.277, 0.5368], ["O", "2i", 0.2486, 0.9314, 0.1639], ["O", "2i", 0.3052, 0.6918, 0.3497], ["O", "2i", 0.3347, 0.1366, 0.809], ["O", "2i", 0.462, 0.6818, 0.0804], ["N", "2i", 0.0865, 0.3358, 0.1232], ["N", "2i", 0.091, 0.7766, 0.8715], ["N", "2i", 0.2479, 0.6113, 0.7003], ["H", "2i", 0.057, 0.2662, 0.5621], ["H", "2i", 0.0788, 0.5197, 0.2406], ["H", "2i", 0.2392, 0.3429, 0.0626], ["H", "2i", 0.2755, 0.1864, 0.5795], ["H", "2i", 0.4441, 0.7992, 0.7322], ["S", "2i", 0.4206, 0.7924, 0.1927]]}}, "values": {"formation_energy_eV_per_atom": -0.766, "energy_above_hull_meV_per_atom": 146, "cohesive_energy_eV_per_atom": 4.3, "band_gap_eV": 5.12, "gap_is_direct": false, "least_direct_gap_eV": 5.15, "density_g_per_cm3": 2.62, "volume_Å3_per_atom": 11.0, "magnetic_order": "none", "covalent_groups_of_non_metals_per_formula_unit": {"C2H3N3": 1, "H2O": 1, "SO4": 1}, "dimensions_of_bonding": 3, "is_polar": false, "nearest_neighbours_Å": {"O–H": 0.98, "N–H": 1.05, "C–H": 1.08, "C–N": 1.32, "O–S": 1.47, "Cd–N": 2.27, "Cd–O": 2.3}, "neighbours": {"Cd1": "4 O (2 at 2.30 and 2 at 2.31 Å) and 2 N at 2.30 Å [CdO₄N₂ octahedron, angles 79 to 101°]", "Cd2": "2 N at 2.27 Å and 4 O (2 at 2.32 and 2 at 2.36 Å) [CdN₂O₄ octahedron, angles 86 to 94°]", "C1 and C2": "1 H at 1.08 Å and 2 N at 1.32 to 1.35 Å (N–C–N 109 to 112°)", "O1": "2 H at 0.98 Å (104° apart) and 1 Cd at 2.36 Å", "O2, O3 and O4": "1 S at 1.47 to 1.50 Å and 1 Cd at 2.30 to 2.32 Å (S–O–Cd 124 to 132°)", "O5": "1 S at 1.47 Å", "N1": "1 H at 1.05 Å, 1 C at 1.32 Å and 1 N at 1.35 Å (C–N–N 109°)", "N2": "1 C at 1.32 Å, 1 N at 1.35 Å (C–N–N 105°) and 1 Cd at 2.30 Å", "N3": "2 C at 1.33 and 1.35 Å (104° apart) and 1 Cd at 2.27 Å", "H1 and H4": "1 O at 0.98 Å, facing 1 O at 1.78 to 1.80 Å (O–H···O 159 to 170°)", "H2 and H5": "1 C at 1.08 Å", "H3": "1 N at 1.05 Å, facing 1 O at 1.63 Å (N–H···O 173°)", "S": "4 O (2 at 1.47, 1 at 1.49 and 1 at 1.50 Å)"}, "lowest_mixture_of_other_formulas": [{"formula": "(NH4)2SO4", "space_group": "Pna2_1", "share_of_atoms": 0.407, "formation_energy_eV_per_atom": -0.92, "structure_is_from": "the Materials Project"}, {"formula": "C3H3O3N3", "space_group": "C2/c", "share_of_atoms": 0.308, "formation_energy_eV_per_atom": -0.711, "structure_is_from": "the Materials Project"}, {"formula": "CdCO3", "space_group": "R-3c", "share_of_atoms": 0.136, "formation_energy_eV_per_atom": -1.547, "structure_is_from": "the Materials Project"}, {"formula": "CdS", "space_group": "P6_3mc", "share_of_atoms": 0.063, "formation_energy_eV_per_atom": -0.786, "structure_is_from": "the Materials Project"}, {"formula": "N2", "space_group": "P4_2/mnm", "share_of_atoms": 0.045, "formation_energy_eV_per_atom": -0.047, "structure_is_from": "the Materials Project"}, {"formula": "CO2", "space_group": "Pa-3", "share_of_atoms": 0.041, "formation_energy_eV_per_atom": -1.384, "structure_is_from": "the Materials Project"}], "energy_above_that_mixture_meV_per_atom": 146}, "measured": ["Measured at 291 K: a = 5.514 Å, b = 8.002 Å, c = 9.247 Å, α = 78.49°, β = 72.87° and γ = 87.20° (Li et al., Crystal Growth & Design, 2010; COD 4502491). The relaxed volume is 2.1% smaller. In the measured cell, the relaxed fractional coordinates put every atom but H within 0.14 Å of its measured place, and every H within 0.42 Å. A measured place of H is often rough, above all where it was found with X-rays, which hardly see H and put it too near the atom that it is bonded to.", "Measured: volume 11.24 Å³/atom (291 K, diffraction)."], "notes_on_the_results": {"notes": ["DFT reaches this structure both by itself and after a learned potential has taken the relaxation's first steps. No distortion of lower symmetry was looked for, except any that an order of spins or orbitals brings, so the crystal may be unstable against one.", "Through its 4 O and 2 N, Cd1 shares corners with 4 S. Through its 4 O and 2 N, Cd2 shares corners with 2 S. Through its 4 O, S shares corners with 3 Cd. That count leaves out C.", "The relaxed crystal is itself among the listed phases, and the Materials Project or the COD lists a sample in its space group.", "No moments survive from a start with parallel spins.", "The band gap is indirect, from the zone-boundary point k = (0, 0.5, 0.5) to the zone-boundary point k = (0.5, −0.5, 0). The least direct gap lies at the zone-boundary point k = (0, 0.5, 0.5). Here k is in the reciprocal axes of the conventional cell."]}, "run_times": {"relaxation_and_ground_state": ["The learned potential PET-MAD, first guess at the structure, which DFT may not use (34 atoms): 26 s on 4 vCPUs (AMD EPYC).", "r²SCAN+rVV10 single point, 3 runs (34 atoms): from 10 s (32 k-points, spin-polarised) to 21 s (112 k-points) on 16 vCPUs (AMD EPYC), summing to 42 s.", "r²SCAN+rVV10 relaxation, 2 runs (34 atoms, 11 steps): 20 s (20 k-points) and 25 s (24 k-points) on 16 vCPUs (AMD EPYC).", "r²SCAN+rVV10 single point with band energies, 3 runs (34 atoms, 32 k-points): from 8 s (bands at 15 k-points) to 20 s (bands at 52 k-points) on 16 vCPUs (AMD EPYC), summing to 48 s.", "Together these used 38 vCPU-minutes."]}}